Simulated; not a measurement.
{"step": "Rh(acac)(CO)2* → Rh(CH3C(O)CHC(CH2)O)(CO)2* + H*", "covered_by": "Al*, 10 in the cell, or 5.6 a nm²", "abbreviations": {"acac": "acetylacetonate, C5H7O2"}, "face": "Rh(211)", "about": "Part of a network of reactions for the thermal atomic layer deposition of Rh on itself. The slab was cut from the crystal at rev-vdW-DF2's lattice (a = 3.811 Å), and is 8.4 Å thick, with its lowest 50% of atoms held. It has (111) terraces three atoms wide, between (100) steps. In rev-vdW-DF2's tests of this slab with Cl, CO and an adatom, a finer k-mesh than the energies' moved an energy of adsorption by up to 0.02 eV (1.3%), a wider cell (where the site was the same) by 0.006 eV (0.4%), and more held layers by 0.03 eV (1.7%), where the percentages are of those energies' mean size. The clean slab has no moment in rev-vdW-DF2, but r²SCAN+rVV10 has a magnetic state that is 2 meV an atom lower, which isn't used.", "method": "Plane-wave PAW DFT in our DFT code. rev-vdW-DF2 made the structures and vibrations, from starts that learned potentials proposed, and r²SCAN+rVV10, optB88-vdW and RPBE are single points on those structures. optB88-vdW is close kin to rev-vdW-DF2, so their agreement shows little. RPBE has no dispersion, so it binds large fragments too weakly, to the slab and to each other. A star marks what is adsorbed. Energies are electronic, with no zero-point energy unless they say so. PET-MAD ran with D3 dispersion. The slab is Rh120, with its lowest 60 atoms held, in a cell of 1.78 nm² by 27.5 Å, with a dipole correction. Its k-mesh is 2×2 shifted for structures and 2×2 shifted for energies, which are extrapolated from a Gaussian smearing of 0.2 eV. Each energy had a search for lower electronic states. rev-vdW-DF2's also tested for a magnet, and the other methods have spin only where it found one. In a bond or a structure the slab's atoms are marked (s) and the layer's (l), and z is from the slab's highest atom under the layer alone. Atoms count as bonded within 1.22 times the sum of their covalent radii plus 0.1 Å, and hollows of different stacking aren't told apart. Wavenumbers are with the slab held still, so by the reduced mass the stretch of a bond to one of its atoms is too low, by up to about half where that atom is much the lighter. The layer is held still too, so the stretch of a heavy atom's bond to one of its light atoms can be several times too low. The layer serves as the surface. Its atoms stay near their places in the lowest arrangement found in which all touch the slab, and none of the slab's moves by over about 1.8 Å. Each energy is taken against that layer alone. Whatever the equation names is added to the whole layer. Whether such a layer would form, or last at a process's temperature, isn't tested here. Each reactant and product is at its lowest found, in a cell of its own with the whole layer.", "the_layer_alone_in_rev-vdW-DF2": {"copies_by_their_bonds": {"Al to 5 Rh": 10}, "contacts_of_bonding_length_between_copies": {"Al–Al": 10}}, "search": "The learned potential PET-MAD began 18 scans and 40 guesses with the bonds half made, and refined the lowest. DFT tried 1 of its lowest paths, and a lower one may exist. Moves between sites are taken to be faster than the step.", "known_errors": ["Against 15 barriers of small molecules on Ru, Rh, Ir and NiAl, derived from measurements (three are those of functionals that match molecular beams, one of them RPBE), the mean absolute error was 0.41 eV (46% of the mean size) in rev-vdW-DF2, 0.50 (55%) in r²SCAN+rVV10, 0.35 (39%) in optB88-vdW and 0.16 (18%) in RPBE. On average rev-vdW-DF2 put the 7 from the gas 0.56 eV (77%) too low, the 5 splittings on the surface 0.29 eV (31%) too low and the 3 recombinations 0.28 eV (22%) too high. In rev-vdW-DF2, 29 differences between them of over 0.2 eV (0.87 on average) were 58% off, and 86% had the right sign. So rev-vdW-DF2 missed our pass mark (0.2 eV and 25%, with differences under 50% off and 85% right in sign). RPBE met it. Trends between faces are barely tested. No measured case had a halogen, a precursor or a large ligand, or was on Mo or a silicide.", "In all 26 whole reactions that were checked against tabulated enthalpies (of metal halides, carbonyls and RuO₄), all four methods put the way from the gaseous precursor to the film too far uphill, by a mean 1.6 to 1.9 eV a molecule (47% to 57% of the mean size). Their spread doesn't show this error, and how it's shared among the steps is unknown.", "That check is of clean faces. Among spectators only two values were checked, water's binding among O on Ru and CO's barrier to burning among O on Rh (with 0.44 of a layer, against the measured 0.5), and the mean absolute error was 0.18 eV (20% of the mean size) in rev-vdW-DF2, 0.33 (37%) in r²SCAN+rVV10, 0.18 (21%) in optB88-vdW and 0.27 (30%) in RPBE. These are too few for a pass.", "A lower arrangement may exist. A fragment that is no step's reactant has seldom had such a start.", "Of 161 random states and tops on covered faces, a search twice as long from another seed found one lower by over 0.1 eV for 29 (18%), by 1.12 eV at most, and only a higher one for 25. It found one for 1 of the 2 that had none.", "In 14 random cases with no spin in the narrower cells, VASP's r²SCAN+rVV10 gave the saddles' heights over their two ends within 0.008 eV of this program's on average (1.0% of their mean size), and 0.04 eV at worst."], "outcome": "The top is a saddle that was converged on DFT's forces, with a negative curvature along its mode. DFT relaxations from its two sides gave the structures before and after it. Those could stop at 0.05 eV/Å, so either may be a shelf and no true minimum.", "top_above_the_reactants_eV": {"covered": {"rev-vdW-DF2": 1.21, "r²SCAN+rVV10": 1.25, "optB88-vdW": 1.25, "RPBE": 1.4, "range": "0.19 eV, 15% of their mean size (0.04 eV without RPBE)"}}, "top_above_the_free_molecule_eV": {"covered": {"rev-vdW-DF2": -4.31, "r²SCAN+rVV10": -4.89, "optB88-vdW": -4.29, "RPBE": -1.56, "range": "3.33 eV, 89% of their mean size (0.60 eV without RPBE)", "signs": "agree"}, "clean": {"rev-vdW-DF2": -3.59, "r²SCAN+rVV10": -4.3, "optB88-vdW": -3.4, "RPBE": -0.84}}, "rise_of_the_top_from_the_clean_face_eV": {"rev-vdW-DF2": -0.71, "r²SCAN+rVV10": -0.59, "optB88-vdW": -0.89, "RPBE": -0.72, "range": "0.30 eV, 41% of their mean size (0.30 eV without RPBE)", "signs": "agree"}, "rates": {"about": "By transition-state theory, at kT/h over the highest in free energy of the top and the two sides, with no tunnelling, diffusion or count of equivalent paths. Where two fragments meet, a constant is per site, and is to be multiplied by both coverages. The adsorbate's atoms vibrate harmonically on a rigid slab, with imaginary modes and those under 50 cm⁻¹ raised to that, which understates the entropy of what is loosely bound. They leave out the layer's own vibrations and the entropy of its arrangements. The products apart have no energy here, so no rise to them is counted.", "°C": [200, 300, 400], "forward": {"rev-vdW-DF2_zero_point_change_to_the_top_eV": -0.19, "rev-vdW-DF2_prefactor_over_the_top_at_300_°C_per_s": "2.9e+12", "log10_rate_constant_per_s": {"rev-vdW-DF2": [1.5, 3.4, 4.8], "r²SCAN+rVV10": [1.1, 3.1, 4.5], "optB88-vdW": [1.1, 3.1, 4.5], "RPBE": [-0.5, 1.8, 3.4], "range": [2.0, 1.6, 1.4], "range_without_RPBE": [0.4, 0.3, 0.3]}}, "from_the_gas": {"about": "Of an ideal gas that is trapped at every collision, and then either leaves or takes this step, on 15 sites a nm².", "collisions_per_site_and_s_at_10_Pa": [5000.0, 4600.0, 4200.0], "log10_chance_per_collision": {"rev-vdW-DF2": [0.0, 0.0, 0.0], "r²SCAN+rVV10": [0.0, 0.0, 0.0], "optB88-vdW": [0.0, 0.0, 0.0], "RPBE": [0.0, 0.0, 0.0], "range": [0.0, 0.0, 0.0], "range_without_RPBE": [0.0, 0.0, 0.0]}}}, "in_rev-vdW-DF2": {"apart": {"Rh(acac)(CO)2*": "Rh to 3 Rh; O to 2 Al (×2); C to 1 Rh (×2)"}, "along_the_path": {"before": {"eV_against_the_top_on_the_structures_mesh": -1.21, "parting_C11–H14_Å": 1.1, "bonded": "Rh to 3 Rh; O to 2 Al (×2); C to 1 Rh (×2)"}, "top": {"eV_against_the_top_on_the_structures_mesh": 0.0, "parting_C11–H14_Å": 1.63, "bonded": "Rh to 3 Rh; O to 2 Al (×2); H to 1 Rh; C to 1 Rh (×2)"}, "after": {"eV_against_the_top_on_the_structures_mesh": -0.6, "parting_C11–H14_Å": 3.29, "bonded": "Rh to 3 Rh; O to 2 Al (×2); H to 1 Al and 1 Rh; C to 1 Rh (×2)"}}, "at_the_top": {"bonds_to_the_slab_Å": {"Rh1–Rh(s)": [2.63, 2.65, 2.77], "O7–Al(l)": [1.88, 1.94], "H14–Rh(s)": [1.77], "O15–Al(l)": [1.89, 1.91], "C16–Rh(s)": [1.99], "C18–Rh(s)": [1.96]}, "own_bonds_Å": {"Rh1–C6": 2.14, "C2–C6": 1.5, "C6–O7": 1.42, "Rh1–C8": 2.15, "C6–C8": 1.44, "C8–C10": 1.43, "C10–C11": 1.4, "C10–O15": 1.37, "Rh1–C16": 2.0, "C16–O17": 1.19, "Rh1–C18": 2.05, "C18–O19": 1.19}, "bader_charge_e": -2.21, "bader_charges_e": {"Rh1": 0.28, "C2": 0.05, "C6": 0.38, "O7": -1.42, "C8": -0.09, "C10": 0.5, "C11": -0.08, "O15": -1.44, "C16": 0.8, "O17": -1.12, "C18": 0.81, "O19": -1.12}, "work_function_eV": {"the_layer_alone": 4.77, "with_it": 4.6}, "wavenumbers_cm-1": "879i 46 75 91 109 131 151 179 204 221 226 245 252 278 286 295 343 364 375 402 408 419 436 454 467 474 510 553 572 627 682 790 820 824 895 920 964 1000 1012 1022 1097 1216 1268 1325 1365 1413 1420 1437 1503 1764 1781 2933 2992 3007 3046 3071 3132", "structure_Å": "Rh1 0.00 0.00 1.80; C2 -1.84 1.56 3.90; H3 -2.78 1.50 4.47; H4 -0.99 1.57 4.60; H5 -1.83 2.51 3.35; C6 -1.75 0.39 2.97; O7 -2.82 0.40 2.03; C8 -1.17 -0.85 3.39; H9 -0.56 -0.82 4.30; C10 -1.40 -2.15 2.83; C11 -0.56 -3.27 2.87; H12 -1.03 -4.25 2.80; H13 0.36 -3.23 3.44; H14 -0.17 -3.27 1.29; O15 -2.48 -2.30 2.00; C16 0.80 1.82 2.00; O17 0.89 2.57 2.91; C18 1.63 -1.18 2.18; O19 2.09 -1.47 3.24; Rh(s) -0.56 -0.45 -0.76; Rh(s) 1.43 1.47 0.15; Rh(s) 1.90 -1.28 0.25; Al(l) -3.06 -0.97 0.76; Al(l) -3.36 1.68 0.68; Rh(s) -0.09 -3.10 -0.47; Al(l) -2.42 -3.55 0.59"}}, "notes": ["The two faces' tops are bound in unlike ways, so their difference includes a change of path."], "doubts": ["Some of these results are doubtful; see the notes after them."], "notes_on_the_results": {"doubts": ["On PET-MAD 21 of 112 starts of Rh(acac)(CO)2* broke up, so it may split as it lands. Its state is only the lowest that stayed whole."]}, "run_times": ["a search for a fragment's layers with the learned potential PET-MAD (160 atoms): 5,094 s on 16 vCPUs (Intel Xeon).", "anneals by molecular dynamics, and relaxations with a learned potential, and not DFT (130 atoms): 38 s on one shared H100.", "relaxations with a learned potential, and not DFT (130 atoms): 1 s on one shared H100.", "rev-vdW-DF2 relaxation of a slab in our DFT code, 3 runs (130 atoms): 169 to 191 s each on 16 vCPUs (AMD EPYC, Intel Xeon).", "rev-vdW-DF2 single point on a slab in our DFT code, with a search for lower electronic states, 4 runs (130 to 149 atoms): 129 to 1,465 s each on 16 vCPUs (AMD EPYC, Intel Xeon).", "a search for a fragment's poses with the learned potential PET-MAD (149 atoms): 3,879 s on 16 vCPUs (AMD EPYC).", "a search for a step's saddles with the learned potential PET-MAD (149 atoms): 1,430 s on 16 vCPUs (Intel Xeon).", "rev-vdW-DF2 search for a saddle and its ends in our DFT code, with the learned potential PET-MAD choosing the steps (149 atoms): 2,416 s on 16 vCPUs (Intel Xeon).", "r²SCAN+rVV10 single point on a slab in our DFT code, with a search for lower electronic states, 2 runs (130 to 149 atoms): 261 to 619 s each on 16 vCPUs (AMD EPYC, Intel Xeon).", "optB88-vdW single point on a slab in our DFT code, with a search for lower electronic states, 2 runs (130 to 149 atoms): 177 to 231 s each on 16 vCPUs (Intel Xeon).", "RPBE single point on a slab in our DFT code, with a search for lower electronic states, 2 runs (130 to 149 atoms): 143 to 273 s each on 16 vCPUs (Intel Xeon).", "rev-vdW-DF2 force constants of an adsorbate by finite differences in our DFT code, 4 runs (149 atoms): 1,323 to 4,006 s each on 16 vCPUs (AMD EPYC, Intel Xeon)."]}